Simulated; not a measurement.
{"formula": "Na4Ni3Sb2O10", "space_group": "C2/m", "property": "magnetic ordering temperature, exchange couplings and magnons", "method": {"name": "r²SCAN+U (U = 2.4 eV on Ni) fit to collinear orders' energies, with a classical Monte Carlo", "program": "The DFT code and UppASD 6.0.2", "known_error": "On oxides and fluorides with a U it was mostly too low, and came within a quarter of the measured ordering temperature for 7 of 9 in our first test but only 1 of 11 in a second, where it gave 0.1 to 2 times the measured one, and it was far too high for a ferromagnetic iodide."}, "notes": ["These values belong to the calculated collinear order, which may well not be the real one, and another order would have others.", "The couplings are from the energies of collinear orders, with the relaxed crystal held. 24 runs were made, in cells of up to 38 atoms. The k-meshes have 24 to 48 points.", "The model leaves out anisotropy, which can hold a collinear order against a small gain.", "The Curie–Weiss temperature is much rougher than an ordering temperature, and can have the wrong sign where couplings compete.", "A coupling's neighbours are the number of such pairs that an atom of its first site has, on average.", "With the same couplings, quantum spins S would have mean-field and Curie–Weiss temperatures (S + 1)/S times as large as these classical ones.", "With a U the couplings and magnons may still be too strong. Classical spins order too low, which can hide that in the temperature.", "An element's sites are numbered as they come in the structure.", "The values leave out spin–orbit coupling.", "The remaining notes are on the crystal's structure and ground state.", "In our tests on oxides of divalent Mn or Ni, the gap in r²SCAN with a U was mostly too narrow, by up to 1.8 eV.", "r²SCAN+U can choose the wrong magnetic order, or give one to a crystal that really has none."], "caution": "Some of these results are doubtful; see the notes after them.", "values": {"neel_temperature_K": null, "mean_field_temperature_K": null, "curie_weiss_temperature_K": 13, "model_keeps_the_order": false, "magnon_bandwidth_meV": null, "mean_spins_with_what_they_induce_μB": {"Ni1": 2.0, "Ni2": 2.0}, "chief_couplings": [{"pair": "Ni2–Ni2", "distance_Å": 3.05, "neighbours": 2, "spins": "half opposed", "J_meV": 2.15}, {"pair": "Ni2–Ni2", "distance_Å": 5.26, "neighbours": 2, "spins": "opposed", "J_meV": 0.02}, {"pair": "Ni2–Ni2", "distance_Å": 6.11, "neighbours": 1, "spins": "parallel", "J_meV": -0.39}, {"pair": "Ni2–Ni2", "distance_Å": 6.49, "neighbours": 2, "spins": "opposed", "J_meV": -0.05}, {"pair": "Ni1–Ni2", "distance_Å": 3.06, "neighbours": 2, "spins": "parallel", "J_meV": 3.26}, {"pair": "Ni1–Ni2", "distance_Å": 5.29, "neighbours": 4, "spins": "half opposed", "J_meV": 0.03}, {"pair": "Ni1–Ni2", "distance_Å": 6.09, "neighbours": 4, "spins": "opposed", "J_meV": -1.35}, {"pair": "Ni1–Ni2", "distance_Å": 6.42, "neighbours": 4, "spins": "parallel", "J_meV": -0.03}, {"pair": "Ni1–Ni1", "distance_Å": 5.26, "neighbours": 2, "spins": "opposed", "J_meV": 0.03}]}, "structure": {"cell": {"a": 5.265, "b": 15.297, "c": 5.646, "beta": 107.07}, "sites": [["Na", "4g", 0, 0.0941, 0], ["Na", "4g", 0, 0.3001, 0], ["Ni", "2c", 0, 0, 0.5], ["Ni", "4h", 0, 0.1998, 0.5], ["Sb", "4h", 0, 0.3969, 0.5], ["O", "4i", 0.2807, 0, 0.3052], ["O", "8j", 0.228, 0.3054, 0.7089], ["O", "8j", 0.2427, 0.1017, 0.6936]], "relaxed_in": "r²SCAN+U (U = 2.4 eV on Ni)", "starting_structure": "a calculated one from the Materials Project"}, "ground_state": {"method": "r²SCAN+U", "program": "dft", "energy_above_hull_meV_per_atom": 18, "magnetic_order": "antiferromagnetic"}, "notes_on_the_results": {"notes": ["They are fitted to E = −Σ J e·e over pairs of unit vectors, so a positive J favours parallel spins. There are 15 couplings, out to 7.2 Å, which take in those of longer bonds. Of the couplings, 6 are too small to tell from none, and taken as none. The fit has no separate term for one bond within that reach, at 7.06 Å, so its coupling is either missing or taken in by others. The fit misses the energies by 0.01 meV per spin, where those energies span 8.0 meV per spin.", "All of one atom's couplings add up to: Ni1 +11.7, Ni2 +5.55 meV. In such a sum each counts as positive where it favours this order. In the model, parallel spins lie 2.1 meV per spin above this order, with the structure held.", "Cooled in UppASD, the model ends in a spiral or canted state, 0.18 meV per spin below this order. That gain is 4.4% of the cooled state's energy. In that state the Ni2–Ni2 pairs at 3.05 Å that are opposed in this order have a mean cosine of +0.19, and the Ni2–Ni2 pairs at 3.05 Å that are parallel in this order have a mean cosine of +0.29.", "In a classical Monte Carlo (UppASD) the cooled state orders at 7.6 K, against 32 K in mean field. Since that state isn't the collinear order that was calculated, neither of its temperatures is given as a value. In one direction its order has next to no stiffness, since its layers or chains are hardly coupled or since couplings cancel, and a lone layer or chain of such spins never quite orders. So the Monte Carlo's figure is only an estimate: the temperature at which the order spreads across the finite sample that was simulated, or across one of its layers. Whether and where the real crystal orders would depend on its anisotropy and on quantum fluctuations, which are left out."]}, "run_times": {"this_property": ["r²SCAN+U single point, 21 runs (38 atoms, spin-polarised): from 14 s to 42 s (both of those: 24 k-points) on 16 vCPUs (Intel Xeon), summing to 8.2 min.", "r²SCAN+U single point, 3 runs (19 atoms, 48 k-points, spin-polarised): 22 to 77 s each on 4 vCPUs (Intel Xeon), summing to 2.0 min.", "UppASD, classical Heisenberg Monte Carlo temperature scan with the model's ground state (6 spins and 44 couplings per cell, supercells of some thousands of spins): 41 s on 16 vCPUs (AMD EPYC).", "Together these used 2.5 vCPU-hours."]}}